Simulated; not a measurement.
{"formula": "CsPbPS4", "space_group": "Pnma", "property": "effective masses", "method": {"name": "r²SCAN+rVV10 without spin–orbit coupling or phonons, as the bare bands' conductivity masses, averaged over each edge's carriers at 300 K", "program": "The DFT code and BoltzTraP2 26.3.1"}, "notes": ["A carrier's mass is the harmonic mean over directions.", "The distance to the next band is the least at one k-point, among the states within 0.1 eV of the edge.", "Spin–orbit coupling on its heavy atoms can change the masses markedly.", "Spin–orbit coupling splits a degenerate valence top, and can make the holes' density-of-states mass lighter.", "Values are capped at 50 mₑ. A heavier mass is only rough, and the interpolation's noise can make it far too light.", "Coordinates of k are in the reciprocal axes of the conventional cell.", "The remaining notes are on the crystal's structure and ground state.", "The gap in r²SCAN+rVV10 is typically 20 to 30% too narrow, by our tests.", "With spin–orbit coupling a gap in r²SCAN+rVV10 is usually too narrow, so it needn't be nearer the real one than the gap without."], "caution": "Some of these results are doubtful; see the notes after them.", "values": {"electron_mass_mₑ": 0.81, "electron_masses_by_direction_mₑ": {"along c": 0.37, "along b": 1.0, "along a": "over 50"}, "electron_density_of_states_mass_mₑ": 1.9, "effective_density_of_conduction_states_at_300_K_per_cm3": 6.7e+19, "conduction_bottom_at": "zone-boundary point k = (0, 0, 0.5)", "distance_to_the_next_conduction_band_eV": 0.0, "hole_mass_mₑ": 3.6, "hole_masses_by_direction_mₑ": {"along b": 1.9, "along c": 3.5, "along a": 28}, "hole_density_of_states_mass_mₑ": 8.9, "effective_density_of_valence_states_at_300_K_per_cm3": 6.6e+20, "valence_top_at": "zone-boundary point k = (0.5, 0, 0.5)", "distance_to_the_next_valence_band_eV": 0.0}, "structure": {"cell": {"a": 17.941, "b": 6.77, "c": 6.357}, "sites": [["Cs", "4c", 0.2066, 0.25, 0.0453], ["Pb", "4c", 0.484, 0.25, 0.7907], ["P", "4c", 0.4057, 0.25, 0.2815], ["S", "4c", 0.0181, 0.25, 0.1544], ["S", "4c", 0.3439, 0.25, 0.5492], ["S", "8d", 0.1169, 0.5055, 0.6028]], "relaxed_in": "r²SCAN+rVV10", "starting_structure": "a measured one from the Crystallography Open Database"}, "ground_state": {"method": "r²SCAN+rVV10", "program": "dft", "energy_above_hull_meV_per_atom": 0, "magnetic_order": "none"}, "notes_on_the_results": {"notes": ["Electrons, whose edge lies at the zone-boundary point k = (0, 0, 0.5): 0.37 mₑ along c, 1.00 along b and 82 along a, with a harmonic mean of 0.81. Their density-of-states mass, with all bands and valleys, is 1.92 mₑ. Two bands meet at the edge.", "The valence band comes within 0.02 eV of its top at the zone-boundary point k = (0, 0, 0.5) too.", "Two bands meet at the valence top.", "HSE06 puts the valence top near k = (0, 0.23, 0.5), so the holes' masses may differ from these."], "on_the_method": {"known_error": "We have no test on bands as narrow as its holes', whose masses depend strongly on the functional, and whose real carriers often hop as small polarons."}}, "run_times": {"this_property": ["r²SCAN+rVV10 single point with band energies, 6 runs (28 atoms, 12 k-points): from 16 s (bands at 22 k-points) to 95 s (bands at 320 k-points) on 16 vCPUs (AMD EPYC), summing to 6.0 min.", "r²SCAN+rVV10 single point with band energies (28 atoms, 12 k-points, bands at 1 k-point): 20 s on 4 vCPUs (AMD EPYC).", "BoltzTraP2, band interpolation and Boltzmann transport (28 atoms, 14 bands, 520 irreducible k-points): 12 s on 4 vCPUs (AMD EPYC).", "Together these used 98 vCPU-minutes."]}}